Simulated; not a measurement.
{"formula": "Ba4Ru3O10", "space_group": "Cmce", "property": "relaxed structure and ground state", "method": {"name": "r²SCAN", "program": "VASP 6.6.1", "in_general": "The crystal is relaxed with density functional theory in VASP, a plane-wave PAW code, using r²SCAN, a meta-GGA functional, with spin. DFT starts from a learned potential's guess (PET-MAD or PET-OMat) where that lies near the starting structure, and from the starting structure too where the guess goes far. A few collinear magnetic orders are tried wherever a moment survives, and the relaxation keeps the starting symmetry unless such an order lowers it. All this is at 0 K, for perfectly ordered crystals, without zero-point energy, spin–orbit coupling, a Hubbard U or long-range dispersion forces. VASP gives the energies, forces and stresses, and our own optimiser moves the atoms and the cell, with the stress corrected for the finite cutoff."}, "caution": "Some of these results are doubtful; see the notes after them.", "structure": {"cell": {"a": 5.781, "b": 13.274, "c": 13.101}, "sites": [["Ba", "8f", 0, 0.0351, 0.3618], ["Ba", "8f", 0, 0.2385, 0.1108], ["Ru", "4a", 0, 0, 0], ["Ru", "8f", 0, 0.1241, 0.8509], ["O", "8e", 0.25, 0.3774, 0.25], ["O", "8f", 0, 0.0337, 0.1533], ["O", "8f", 0, 0.2318, 0.354], ["O", "16g", 0.2297, 0.1113, 0.9638]], "relaxed_in": "r²SCAN", "starting_structure": "a calculated one from the Materials Project", "before_relaxation": {"space_group": "Cmce", "cell": {"a": 5.823, "b": 13.325, "c": 13.107}, "sites": [["Ba", "8f", 0, 0.0352, 0.3616], ["Ba", "8f", 0, 0.2403, 0.1118], ["Ru", "4a", 0, 0, 0], ["Ru", "8f", 0, 0.1233, 0.8515], ["O", "8e", 0.25, 0.3796, 0.25], ["O", "8f", 0, 0.034, 0.1518], ["O", "8f", 0, 0.2334, 0.353], ["O", "16g", 0.2308, 0.1099, 0.9651]]}}, "values": {"volume_Å3_per_atom": 14.78, "density_g_per_cm3": 6.69, "formation_energy_eV_per_atom": -2.173, "cohesive_energy_eV_per_atom": 5.41, "band_gap_eV": 0.43, "least_direct_gap_eV": 0.46, "magnetic_order": "antiferromagnetic", "net_spin_moment_μB_per_formula_unit": 0.0, "largest_atomic_spin_moment_μB": 1.08}, "notes_on_the_results": {"notes": ["Relaxed Ba₄Ru₃O₁₀: space group Cmce, 34 atoms in the primitive cell, 14.78 Å³ per atom, 6.69 g/cm³", "Neighbours: Ba1 has 10 O at 2.61 to 2.95 Å. Ba2 has 10 O at 2.72 to 3.19 Å [1 more O at 3.39 Å]. Ru1 has 6 O (4 at 2.04 and 2 at 2.06 Å) and 2 Ru at 2.56 Å [RuO₆ octahedron, angles 81 to 99°]. Ru2 has 6 O at 1.91 to 2.10 Å and 1 Ru at 2.56 Å [RuO₆ octahedron, angles 83 to 95°]. O1 has 2 Ru at 1.96 Å (179° apart) and 4 Ba (2 at 2.94 and 2 at 2.97 Å). O2 and O4 have 2 Ru at 1.99 to 2.10 Å (76 to 79° apart) and 4 Ba at 2.72 to 2.95 Å. O3 has 1 Ru at 1.91 Å and 4 Ba (1 at 2.61, 2 at 2.93 and 1 at 3.19 Å). The shortest Ba–Ru distance is 3.44 Å and Ba–Ba 3.74 Å.", "Formation energy: −2.173 eV per atom, from bcc Ba (space group Im-3m), hcp Ru (space group P6_3/mmc) and O₂ molecules.", "Magnetism: antiferromagnetic, with no net moment. Spins are opposed in all of the Ru2–Ru2 pairs at 3.92 Å and in all at 5.11 Å. The spins form alternating (001) layers, 2.6 to 3.9 Å apart. The pairs that O bridges at over 140° are Ru–O–Ru at 3.92 Å (179°), all opposed. The moments within atomic spheres, whose radii are about 0.4 of each atom's shortest bond and so grow with it, are Ru2 ±1.08, O2 ±0.05, O3 ±0.16, O4 ±0.07 μB.", "This is the lowest state found from eight collinear starts. On the structure relaxed from parallel spins, rougher runs with fewer k-points give the states these energies in meV per magnetic atom, by the share of Ru2–Ru2 pairs that are opposed: none at 3.94 Å, all at 5.08 Å and all at 5.89 Å, −14.0; this order (all at 3.94 Å, all at 5.08 Å and all at 5.89 Å), −13.3; parallel, 0; all at 3.94 Å, none at 5.08 Å and none at 5.89 Å, +58. With each relaxed and with the full k-points, this state lies 25 meV per magnetic atom below parallel spins. The order that is lowest in the list has no final run to set against this one, so the pattern of the opposed spins is in doubt. The list leaves out further states, from +59 up. The atoms that count as magnetic here are 2/3 of the Ru.", "Band gap (r²SCAN): 0.43 eV, indirect, from the zone-boundary point k = (0, 1, 0) to a point near k = (0.39, 0, 0). The least direct gap is 0.46 eV, at a point near k = (0.4, 0, 0). Here k is in the reciprocal axes of the conventional cell."], "on_the_method": {"caveats": ["The order that is lowest in the list has no final run to set against this one, so the pattern of the opposed spins is in doubt."]}}, "run_times": {"this_calculation": ["The learned potential PET-MAD, first guess at the structure, which DFT may not use (34 atoms): 12 s on 4 vCPUs (AMD EPYC).", "VASP, r²SCAN single point, 2 runs (34 atoms, light settings): 17 min (24 k-points) and 19 min (12 k-points, spin-polarised) on 4 vCPUs.", "VASP, r²SCAN single point, 10 runs (spin-polarised): from 9.3 min (34 atoms, 24 k-points, light settings) to 48 min (68 atoms, 12 k-points, light settings) on 16 vCPUs, summing to 3.6 h.", "The learned potential PET-OMat, finite-difference Hessian to precondition DFT's relaxation, 2 runs (34 atoms): 13 to 17 s each on 4 vCPUs (AMD EPYC).", "VASP, r²SCAN relaxation (34 atoms, 48 k-points, spin-polarised, 5 steps): 39 min on 32 vCPUs (AMD EPYC).", "VASP, r²SCAN relaxation (34 atoms, 24 k-points, spin-polarised, 4 steps): 50 min on 16 vCPUs (AMD EPYC).", "VASP, r²SCAN single point with band energies (34 atoms, 48 k-points, bands at 104 k-points, spin-polarised): 1.8 h on 16 vCPUs (AMD EPYC).", "Together these used 123 vCPU-hours."]}}